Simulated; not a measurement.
{"formula": "Ba2AlSnS5", "space_group": "Cmc2_1", "property": "lattice thermal conductivity", "of": {"temperature_K": 300}, "method": {"name": "harmonic phonons by finite displacements in r²SCAN+rVV10", "program": "Our DFT code for the forces and phonopy 4.13 for the interpolation, with our own scripts for the force constants and sums", "known_error": "In our tests of r²SCAN, 11 of 136 crystals with a measured structure had an imaginary mode, and in 7 crystals whose lowest mode was at 20i to 73i cm⁻¹, VASP's lay within 9 cm⁻¹ of it."}, "notes": ["The electrons are smeared by 0.15 eV, which weakens any anomaly that comes from the Fermi surface.", "The k-points can move a metal's low modes far: in our tests a denser mesh raised one by half in one metal, and made a large imaginary one real in another.", "The spectrum is that of this magnetic state, and weak moments that the real metal lacks could hide an instability.", "Wavevectors q are in the reciprocal axes of the conventional cell.", "The values leave out spin–orbit coupling."], "caution": "Some of these results are doubtful; see the notes after them.", "structure": {"cell": {"a": 4.007, "b": 17.996, "c": 12.853}, "sites": [["Ba", "4a", 0, 0.1134, 0], ["Ba", "4a", 0, 0.1308, 0.363], ["Al", "4a", 0, 0.4434, 0.2538], ["Sn", "4a", 0, 0.2097, 0.6547], ["S", "4a", 0, 0.0376, 0.6622], ["S", "4a", 0, 0.289, 0.0177], ["S", "4a", 0, 0.3208, 0.3032], ["S", "4a", 0, 0.3478, 0.6791], ["S", "4a", 0, 0.4971, 0.9045]], "relaxed_in": "r²SCAN+rVV10", "starting_structure": "a calculated one from the Alexandria database"}, "values": {"conductivity_W_per_m_K": null}, "ground_state": {"method": "r²SCAN+rVV10", "program": "our DFT code", "energy_above_hull_meV_per_atom": 75, "magnetic_order": "antiferromagnetic", "kind_of_order_is_decided_in_this_method": false}, "notes_on_the_results": {"notes": ["No conductivity was calculated, since the Boltzmann equation needs every phonon to be real.", "The imaginary modes weren't calculated again with more k-points, although too few can make one where the bands are steep.", "There are imaginary modes at 2 of the 6 wavevectors that were calculated. The lowest calculated mode is 119i cm⁻¹ at q = (1/2, 1/2, 0). It has 97% of its kinetic energy on S. S moves furthest. So in r²SCAN the crystal would distort at 0 K, but that functional can invent such a mode in a magnetic metal. In our test it gave a stable ferromagnet (hcp Co) a mode of about 250i cm⁻¹ in two codes, where PBEsol has a real one at 266 cm⁻¹.", "The remaining notes are on the crystal's structure and ground state.", "The magnetic order is undecided, since the lowest states are too close to rank with confidence. Only some starts reach its moments, and DFT often gives such a metal moments that the real one lacks, so this one's may not be real.", "The ground state's bands, in r²SCAN+rVV10, touch or overlap only slightly, and that functional can close a real gap."]}, "run_times": {"this_property": ["Our DFT code, r²SCAN+rVV10 single point, 145 runs (spin-polarised): from 54 s (36 atoms, 64 k-points) to 14 min (72 atoms, 32 k-points) on 16 vCPUs, summing to 13 h.", "phonopy, phonon spectrum and thermal properties from given force constants (18 atoms): 2 s on 4 vCPUs (AMD EPYC).", "phonopy, phonon density of states from given force constants (18 atoms): 2 s on 4 vCPUs (AMD EPYC).", "Together these used 203 vCPU-hours."]}}